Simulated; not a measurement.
{"formula": "RbGdMgSe3", "space_group": "Cmcm", "property": "electric field gradients and quadrupole couplings", "method": {"name": "r²SCAN+rVV10", "program": "dft", "known_error": "In our tests on 74 crystals, none a known magnet or with a U, 83 quadrupole couplings lay typically 10% from the measured ones, but small ones can be far off, and in four salts with nearly degenerate d orbitals Fe's Mössbauer splittings were mostly 1.6 to 3 times too large."}, "notes": ["The gradients are for atoms at rest. Vzz is the tensor's principal value of largest size. A coupling is the size of eQVzz/h, for the isotope's tabulated quadrupole moment Q (Stone, IAEA, INDC(NDS)-0833, 2021). A site's number counts its element's sites in the structure's order.", "Spin–orbit coupling is left out, which can move the gradients at and beside Gd. In our tests it moved some heavy elements' by next to nothing, and Bi's in Bi₂Se₃ by over half.", "The gradient at Gd is less sure than the known error says: in our tests on three metals, Gd's was 0.4 to 1.6 times the measured one.", "The gradients are those of the magnetic state, whose order, uneven filling of the orbitals or slight distortion can give a site a gradient or an asymmetry that the structure's symmetry forbids. Where it makes a site's atoms differ, the largest is given. An NQR line leaves out the hyperfine field of that order, which would split it.", "The remaining notes are on the crystal's structure and ground state.", "The gap in r²SCAN+rVV10 is typically 20 to 30% too narrow, by our tests.", "r²SCAN+rVV10 can choose the wrong magnetic order, or give one to a crystal that really has none."], "values": {"sites": {"Rb": {"Vzz_1e21_V_per_m2": 1.02, "asymmetry": 0.38, "isotope": "87Rb", "quadrupole_coupling_size_MHz": 3.29, "highest_NQR_line_MHz": 1.69}, "Gd": {"Vzz_1e21_V_per_m2": 8.77, "asymmetry": 0.44, "isotope": "155Gd", "quadrupole_coupling_size_MHz": 269, "highest_NQR_line_MHz": 139}, "Mg": {"Vzz_1e21_V_per_m2": -1.23, "asymmetry": 0.12, "Vzz_axis": "along c", "isotope": "25Mg", "quadrupole_coupling_size_MHz": 5.93, "highest_NQR_line_MHz": 1.77}, "Se1": {"Vzz_1e21_V_per_m2": 3.44, "asymmetry": 0.06}, "Se2": {"Vzz_1e21_V_per_m2": 5.92, "asymmetry": 0.09}}}, "structure": {"cell": {"a": 4.254, "b": 15.002, "c": 11.187}, "sites": [["Rb", "4c", 0, 0.2583, 0.25], ["Gd", "4a", 0, 0, 0], ["Mg", "4c", 0, 0.5388, 0.25], ["Se", "4c", 0, 0.9401, 0.25], ["Se", "8f", 0, 0.375, 0.5567]], "relaxed_in": "r²SCAN+rVV10", "starting_structure": "a calculated one from the Alexandria database"}, "ground_state": {"method": "r²SCAN+rVV10", "program": "dft", "energy_above_hull_meV_per_atom": 40, "magnetic_order": "antiferromagnetic"}, "run_times": {"this_property": ["r²SCAN+rVV10 single point with electric field gradients (24 atoms, 72 k-points, spin-polarised): 2.1 min on 16 vCPUs (Intel Xeon)."]}}